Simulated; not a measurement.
{"formula": "MgBeSe2", "space_group": "I-42d", "property": "second-order optical susceptibility", "method": {"name": "r²SCAN perturbation theory to third order, for the electrons at low frequency with the ions held", "program": "The DFT code, with our own scripts for the figures over directions", "known_error": "In our tests on 17 crystals with gaps over 1.5 eV in r²SCAN, a main entry was typically 15% from the one measured with infrared light and at worst 3 times it, in NaNO₂, and small entries were far rougher."}, "notes": ["The response has local fields but no excitons, and keeps r²SCAN's own gap, which is about 3.3 eV on its k-mesh, though a mesh can miss the band edges.", "d is half of χ⁽²⁾, in Voigt's notation with x, y and z along a, b and c. Symmetry, and Kleinman's at low frequency, gives the entries that aren't listed, and all change sign in the inverted crystal.", "A powder's d is Kurtz and Perry's root mean square over orientations, which ignores phase matching. The largest d is a size, without its sign.", "Miller's ratio is the powder's d over the cube of the mean linear susceptibility.", "A direction in square brackets is a lattice vector's.", "The remaining notes are on the crystal's structure and ground state.", "The gap in r²SCAN is typically 20 to 30% too narrow, by our tests."], "values": {"powder_d_pm_per_V": 3.15, "largest_d_with_pump_and_harmonic_polarised_alike_pm_per_V": 4.3, "light_polarised_for_that_d": "along [221]", "d_pm_per_V": {"d14": 3.72}, "refractive_indices_for_light_polarised": {"across c": 2.225, "along c": 2.218}, "miller_ratio_pm_per_V": 0.051}, "structure": {"cell": {"a": 5.644, "c": 10.715}, "sites": [["Mg", "4a", 0, 0, 0], ["Be", "4b", 0, 0, 0.5], ["Se", "8d", 0.2962, 0.25, 0.125]], "relaxed_in": "r²SCAN", "starting_structure": "a calculated one from the Alexandria database"}, "ground_state": {"method": "r²SCAN", "program": "dft", "energy_above_hull_meV_per_atom": 44, "magnetic_order": "none"}, "run_times": {"this_property": ["r²SCAN DFPT Raman tensors and χ⁽²⁾ with their ground state (8 atoms, 3×3×3 k-mesh, 5×5×5 k-mesh for the density and further k-points of its own for the field's response): 41 s on 16 vCPUs (AMD EPYC)."]}}